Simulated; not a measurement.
{"material": "amorphous La₄₀Ti₃₂Ta₂₈ oxide", "nominal_atomic_percent": {"La": 13.61, "O": 65.99, "Ta": 9.52, "Ti": 10.88}, "how_its_cells_were_made": "The learned potential PET-MAD-S 1.6 cooled 6 melts of about 101 atoms (starting temperature 4000 to 4400 K) at 88 to 97 K/ps, with its pressure corrected to DFT's, to 45% of their starting temperature, and then to 300 K in a few ps. VASP, in r²SCAN+rVV10 without spin, then relaxed each glass's atoms and volume at 0 K. Springs kept the hot anions from pairing. So fast a quench leaves more disorder than a real glass has, and the composition may really crystallise or unmix.", "cell": "Number 6 of 6. One cell's values scatter about the glass's.", "atoms_in_the_cell": {"La": 14, "O": 68, "Ta": 10, "Ti": 11}, "structure": {"method": "A learned potential's quench, last relaxed in r²SCAN+rVV10 by our DFT code.", "cubic_cell_side_angstrom": 11.32, "positions_angstrom": {"La": [[8.0, 3.51, 5.93], [4.45, 1.4, 1.11], [7.97, 6.61, 3.0], [9.34, 10.43, 4.72], [11.21, 10.22, 8.29], [0.75, 1.44, 2.09], [2.6, 10.32, 4.28], [1.75, 4.61, 7.4], [3.77, 2.92, 4.46], [0.71, 5.64, 3.53], [7.9, 3.0, 2.5], [8.19, 8.87, 10.27], [5.48, 3.17, 9.06], [5.09, 8.32, 0.88]], "O": [[9.71, 9.96, 2.22], [3.38, 2.68, 7.39], [5.96, 2.01, 5.18], [3.26, 5.01, 2.96], [2.06, 6.69, 9.46], [11.01, 5.33, 8.64], [5.54, 7.13, 5.25], [8.37, 4.08, 8.21], [2.24, 3.92, 9.92], [9.97, 7.01, 4.37], [3.04, 9.29, 9.34], [7.45, 7.21, 0.57], [6.91, 1.31, 1.05], [8.89, 6.26, 6.8], [4.03, 10.44, 0.33], [5.02, 1.12, 10.14], [5.09, 10.22, 5.3], [0.14, 5.9, 11.19], [8.87, 10.4, 8.54], [6.91, 9.79, 1.34], [2.46, 0.66, 9.22], [5.84, 9.48, 9.92], [9.25, 5.13, 1.61], [8.88, 10.96, 11.1], [0.23, 7.34, 2.02], [0.64, 2.75, 8.46], [3.91, 5.23, 5.52], [0.32, 9.24, 4.24], [0.56, 5.98, 5.89], [5.15, 3.22, 2.53], [2.95, 1.14, 3.06], [3.49, 7.37, 6.99], [4.13, 5.3, 8.57], [7.53, 4.69, 4.07], [10.02, 9.0, 6.5], [7.36, 10.89, 6.3], [10.74, 8.53, 10.02], [0.16, 0.44, 10.43], [7.55, 8.81, 4.03], [0.57, 7.87, 7.79], [9.77, 2.87, 4.31], [2.18, 9.99, 6.92], [4.55, 11.31, 7.8], [6.75, 1.59, 7.67], [6.75, 4.66, 1.1], [6.66, 5.16, 9.82], [4.48, 3.86, 11.23], [8.04, 0.54, 3.36], [6.2, 4.68, 7.06], [9.18, 4.23, 10.58], [9.62, 0.89, 6.44], [9.26, 1.73, 9.09], [4.55, 8.66, 3.25], [9.64, 1.56, 1.28], [3.63, 0.79, 5.61], [2.44, 7.38, 4.02], [0.38, 3.85, 1.96], [0.05, 0.68, 4.23], [10.32, 3.38, 6.84], [5.43, 6.38, 2.56], [6.38, 7.18, 7.9], [8.71, 6.65, 9.6], [11.08, 2.9, 10.73], [3.93, 6.27, 0.38], [2.25, 1.94, 0.39], [1.29, 3.27, 5.08], [1.48, 10.24, 2.02], [0.94, 0.91, 6.7]], "Ta": [[8.05, 11.22, 1.58], [5.04, 6.19, 7.03], [11.1, 2.16, 5.45], [4.4, 10.64, 9.81], [2.7, 0.9, 7.32], [0.08, 9.11, 2.43], [10.39, 7.17, 6.18], [5.69, 0.51, 6.27], [4.01, 6.47, 3.95], [10.18, 3.58, 8.85]], "Ti": [[5.86, 8.82, 4.52], [1.47, 2.1, 10.11], [10.67, 4.47, 0.6], [2.39, 8.42, 7.89], [3.23, 5.38, 10.25], [8.36, 0.54, 7.7], [9.9, 1.15, 10.8], [4.91, 4.74, 1.48], [0.18, 6.91, 9.67], [7.85, 5.51, 11.16], [7.72, 5.87, 8.3]]}}, "density": {"method": "The volume that VASP's r²SCAN+rVV10 gave after the learned potential's quench.", "known_error": "It was 4% from the measured density (root mean square) in 45 oxide glasses and dense films.", "g_per_cm3": 6.15}, "thermal_conductivity": {"method": "Calculated by the harmonic theory of Allen and Feldman, in r²SCAN+rVV10 without spin, by our plane-wave PAW DFT code. That relaxed the cell's atoms again at its volume, to 0.003 eV/Å, and found its force constants by perturbation theory, at 500 eV and Γ. They were interpolated to 4×4×4 wavevectors, with the long-ranged forces of the Born charges. A mode's diffusivity sums its couplings to the others by the heat flux, and we gave that sum's delta function a Gaussian's standard deviation of 0.98 meV, which is four spacings of the lower half of the modes. The modes have Bose–Einstein statistics, and the structure is frozen at every temperature. Anharmonicity, the long free paths of sound waves, any electrons' heat and a film's interfaces are left out.", "known_error": "It usually reads low, and it failed its check on films. For about 55 bulk oxide glasses at room temperature, it gave a median 0.8 of the measured value, and 0.65 to 1.1 for eight in ten. About a quarter of those were measured as diffusivities, which we multiplied by our own heat capacities. For 19 oxide and nitride films the median was 0.8 too, but that range was 0.5 to 1.6, and it predicted the changes between one laboratory's films no better than assuming none. In–Zn and In–Ga–Zn oxides read 0.45 to 0.75, and no oxide of Hf or Zr could be checked. Other temperatures are nearly unchecked, and the cold values can be much lower still, as Si₃N₄'s was at 100 K.", "at_300_k_w_per_m_k": 0.736, "along_x_y_and_z_at_300_k_w_per_m_k": [0.749, 0.705, 0.755], "by_temperature_w_per_m_k": {"100 K": 0.382, "150 K": 0.518, "200 K": 0.616, "250 K": 0.686, "300 K": 0.736, "400 K": 0.799, "500 K": 0.835, "600 K": 0.857}}, "dielectric_response": {"method": "Perturbation theory in r²SCAN+rVV10 by our DFT code, on a shifted 2×2×2 mesh, with the ions' part from the harmonic modes at Γ. One soft mode can dominate that part in a cell.", "known_error": "These weren't themselves checked against measurements. In 356 oxide cells both constants were a median 2% above those of a method in VASP, whose static constant erred by about 25% against measured oxides. That one was 1.6 to 1.8 times too high for five of nine films with much La or Zr, and only 0.4 to 0.6 of the four highest measured constants, those of Nb₂O₅, SrTa₂O₆, LaLuO₃ and a bismuth borate.", "electronic_dielectric_constant": 4.4, "static_dielectric_constant": 26.0, "mean_born_charges_e": {"La": 4.38, "O": -2.48, "Ta": 5.65, "Ti": 4.65}}, "run_times": ["r²SCAN+rVV10 relaxation, perturbation theory with a field and Allen–Feldman sums in our DFT code (103 atoms): 790 s on 16 vCPUs (AMD EPYC)."]}